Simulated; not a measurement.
{"subject": "A step of wet etching: the Si–N bond of Si(NHSiH₃)(NH₂)₂–NH₂, attacked in water by HF, with 3 further water molecules", "context": "The cluster is a free molecule that stands for one site of silicon nitride, with no lattice to hold it. The etchant is met in dilute HF. Clusters and etchants are crossed systematically, so this needn't be a workable etch, and one step's rate isn't a film's etch rate.", "cluster_smiles": "N[Si:1](N)(N[SiH3])[NH2:2]", "etchant_smiles": "[FH:3]", "numbered_atoms": "1 is the centre, 2 leaves it, and 3 or an atom like it attacks. Protons on N, O, S and halogens are free to move, so the names are of the starting forms.", "total_charge": 0, "method": {"search": "A learned potential (OrbMol-v2), with a correction for the solvent that we fitted to DFT, searched at random for the complexes, intermediates and saddles, with protons passing directly or by way of the other molecules. It kept only paths on which the named etchant breaks the named bond, though a water may bind the centre too, and which leave the cluster's other bonds whole. So an attack by another of the molecules, on another bond or on a capping group may be faster. Most of that search ran on a quicker network that we taught to copy the potential, which then refined the lowest. All structures are closed shells, so no path by way of radicals, or of the solid's own electrons and holes, was searched.", "structures_and_vibrations": "B3LYP-D4 in PySCF, in a C-PCM continuum of water with SMD's radii (but at least 2 Å for metals), then converged the lowest candidates, followed each saddle downhill to both its ends by relaxations in short steps, and gave the vibrations, by differences of its forces. Its basis is def2-SVP on H to F, and def2-TZVP on heavier atoms without the main groups' f functions, with diffuse functions on N, chalcogens and halogens. Every structure, vibration and energy here is from DFT or beyond. ", "energies": "Final energies are single points by PySCF, in the def2-TZVPD basis with density fitting, in SMD's continuum of water at 25 °C, with SMD18's radii for Br and I and at least 2 Å for each metal. Elements past Kr have def2's scalar-relativistic core potentials, and there is no other relativity, no spin–orbit coupling and no counterpoise correction. The second continuum is C-PCM, with 1.2 times the van der Waals radii (1.32 Å for H, and at least 2.4 Å for metals) and no surface tensions. The values in a vacuum are on the same structures. There most ions with two or more negative charges don't bind their last electrons, which only the basis holds in. CCSD(T) is a composite estimate of its basis limit in a vacuum, with ωB97M-V's solvation energy added: Hartree–Fock in quadruple zeta, MP2's correlation extrapolated from triple and quadruple zeta (both by PySCF), and Psi4's DLPNO-CCSD(T) less its local MP2 in triple zeta, with its normal cut-offs, but for a tight one on pairs and looser ones on triples. The bases are jun-cc-pV(n+d)Z for H, B to F and Al to Cl, cc-pwCVnZ for the d block, and aug-cc-pwCVnZ less its highest diffuse shell for the heavier p block, with core potentials from Cu on. The d block's outer cores and the heavier p block's d shells are correlated, and other cores are frozen. On 14 small reactions of ours, the local approximation was 0.014 eV (0.6% of their mean size) from canonical CCSD(T) on average, and at most 0.04 eV (3%), and bound every complex a little too weakly.", "charges_and_bond_orders": "Charges, Wiberg's bond orders (both in intrinsic atomic orbitals) and frontier levels are ωB97M-V's in SMD. Atoms are numbered by their lines in that point's own structure, and angles are in degrees.", "free_energies": "A free energy adds to each method's energy the zero-point and thermal terms of a rigid rotor and harmonic oscillator, with Grimme's free-rotor entropy for soft modes, at 1 mol/L. Each state is the lowest arrangement that was found for it, with no symmetry number or entropy of conformers, so values are for one bond. Changes of conformer and of hydrogen bonds, the moves of protons away from an intermediate's centre or within the reactants' and products' complexes, and a metal's uptake of water are all taken to be fast.", "barriers_and_rates": "The barrier is the largest rise in free energy along the path, from the separate reactants, their complex, or any intermediate that is reached before that rise's top. B3LYP-D4, with estimated thermal terms, judges which minima off the path are so reached. But where such a minimum seemed deep enough to raise the barrier, and its way in lay within about 30 kJ/mol of that top, ωB97M-V at 25 °C settles it for all methods. Every method's barrier is along the path that is lowest by ωB97M-V, which needn't be its own lowest. Rates are Eyring's, with no tunnelling or recrossing. The continuum is that of pure water at 25 °C at every temperature, which is a rough stand-in for a hot or concentrated bath, and its own entropy is counted in the energy. Bringing molecules together costs a gas's entropy here, so a barrier from the separate reactants probably grows too fast with temperature, by roughly 15 kJ/mol in 100 K, and these rates give no reliable activation energy."}, "known_errors": "These calculations missed their check against measurements, in every method. On 31 measured rates of molecules in water, ωB97M-V's barriers are 13 kJ/mol (17%) off on average, which is over a hundredfold in rate. It orders 49 of 53 clearly different pairs of molecules' rates rightly, but its differences are about as far off as the measured ones are large. Against 19 etch rates of Si, Ge and their compounds, each taken as one site's barrier, it's 27 kJ/mol (30%) off, and orders only 16 of 21 clear pairs rightly, so it doesn't predict selectivities. Its 22 activation energies are 30 kJ/mol (51%) too low on average. No molecule tested an oxidation, fluoride's attack on Si, or any bond of Si or Ge but Si–O, and nothing tested HfO₂, ZrO₂, a low-k film or any III–V compound but AlN. For Si–N bonds, ωB97M-V's barriers are 38 kJ/mol (40%) too low on average against six etch rates of silicon nitride, and they wrongly make it faster than silica in dilute HF. In our own tests, three new searches in place of the one, with an earlier and less thorough way of following them up, moved 102 barriers by 4 kJ/mol (6%) on average, 13 of them by over 10, and by at most 26. Converging and vibrating the structures again in a triple-zeta basis on every atom moved 21 smaller cases' barriers by 1.2 kJ/mol (1.4%) on average, and by at most 4. The forces leave out the grid's response. Adding it, on a finer grid, moved 34 structures' free energies by 0.3 kJ/mol on average (0.4% of a typical barrier), and by at most 3.", "separate_reactants": {"about": "The zero of every level is the cluster alone at 1 mol/L, and the etchant together with its waters at 1 mol/L, each in the continuum.", "cluster": {"centre": "Si2", "centre's_charge": 1.74, "centre's_neighbours": [{"atoms": "Si2–N4", "group": "NH₂, which leaves", "length_ang": 1.72, "bond_order": 0.81, "charge": -1.05, "hydrogen_bonds_accepted": 0}, {"atoms": "Si2–N1", "group": "NH₂", "length_ang": 1.723, "bond_order": 0.79, "charge": -1.05, "hydrogen_bonds_accepted": 0, "angle_from_the_leaving_atom": 123}, {"atoms": "Si2–N3", "group": "NH₂", "length_ang": 1.719, "bond_order": 0.81, "charge": -1.06, "hydrogen_bonds_accepted": 0, "angle_from_the_leaving_atom": 104}, {"atoms": "Si2–N5", "group": "NH(Si)", "length_ang": 1.733, "bond_order": 0.74, "charge": -1.2, "hydrogen_bonds_accepted": 0, "angle_from_the_leaving_atom": 104}], "highest_filled_eV": -9.282, "lowest_empty_eV": 0.824}, "etchant_with_its_waters": {"molecules": "HF + 3 H₂O", "highest_filled_eV": -11.694}}, "mechanism": "associative: the centre takes a new group, and the bond breaks afterwards", "lowest_path_found": [{"point": "the reactants' complex", "molecules": "Si₂H₁₁N₄⁺ + F⁻ + 3 H₂O", "free_energy_at_25_C_kJ_per_mol": {"ωB97M-V": 1.6, "PBE0-D3(BJ)": -6.1, "r²SCAN-D4": -5.4, "LC-ωPBE-D3(BJ)": -4.7, "CCSD(T)": 6.5, "ωB97M-V in C-PCM": 12.1}, "energy_without_thermal_terms_by_ωB97M-V_kJ_per_mol": -57.0, "centre": "Si2", "centre's_charge": 1.77, "centre's_neighbours": [{"atoms": "Si2–N6", "group": "NH₃, which leaves", "length_ang": 1.824, "bond_order": 0.58, "charge": -0.82, "hydrogen_bonds_accepted": 0}, {"atoms": "Si2–N1", "group": "NH₂", "length_ang": 1.714, "bond_order": 0.81, "charge": -1.02, "hydrogen_bonds_accepted": 1, "angle_from_the_leaving_atom": 101}, {"atoms": "Si2–N3", "group": "NH₂", "length_ang": 1.687, "bond_order": 0.89, "charge": -1.04, "hydrogen_bonds_accepted": 0, "angle_from_the_leaving_atom": 115}, {"atoms": "Si2–N4", "group": "NH(Si)", "length_ang": 1.707, "bond_order": 0.81, "charge": -1.19, "hydrogen_bonds_accepted": 0, "angle_from_the_leaving_atom": 104}]}, {"point": "saddle 1", "what": "Between the two ends of its descents, Si2–F7 forms.", "unstable_mode_per_cm": "119i", "that_mode_mostly_changes": ["Si2–F7"], "free_energy_at_25_C_kJ_per_mol": {"ωB97M-V": 7.4, "PBE0-D3(BJ)": 13.4, "r²SCAN-D4": 6.1, "LC-ωPBE-D3(BJ)": 9.2, "CCSD(T)": 14.4, "ωB97M-V in C-PCM": 21.6}, "energy_without_thermal_terms_by_ωB97M-V_kJ_per_mol": -58.8, "centre": "Si2", "centre's_charge": 1.75, "centre's_neighbours": [{"atoms": "Si2–N6", "group": "NH₃, which leaves", "length_ang": 1.871, "bond_order": 0.51, "charge": -0.77, "hydrogen_bonds_accepted": 0}, {"atoms": "Si2–N1", "group": "NH₂", "length_ang": 1.722, "bond_order": 0.81, "charge": -1.06, "hydrogen_bonds_accepted": 0, "angle_from_the_leaving_atom": 103}, {"atoms": "Si2–N3", "group": "NH₂", "length_ang": 1.718, "bond_order": 0.82, "charge": -1.01, "hydrogen_bonds_accepted": 1, "angle_from_the_leaving_atom": 108}, {"atoms": "Si2–N4", "group": "NH(Si)", "length_ang": 1.705, "bond_order": 0.83, "charge": -1.17, "hydrogen_bonds_accepted": 0, "angle_from_the_leaving_atom": 108}, {"atoms": "Si2–F7", "group": "F", "length_ang": 2.351, "bond_order": 0.14, "charge": -0.66, "hydrogen_bonds_accepted": 2, "angle_from_the_leaving_atom": 74}]}, {"point": "intermediate 1", "what": "an adduct", "molecules": "Si₂H₁₁N₄F + 3 H₂O", "free_energy_at_25_C_kJ_per_mol": {"PBE0-D3(BJ)": -46.8, "r²SCAN-D4": -52.4, "LC-ωPBE-D3(BJ)": -45.2, "CCSD(T)": -44.8, "ωB97M-V in C-PCM": -40.2}, "energy_without_thermal_terms_by_ωB97M-V_kJ_per_mol": -120.3, "note": "It's the same molecule as intermediate 2, but for its conformer and any protons away from the centre, with a like group named as the one that leaves. So no saddle need be crossed between them.", "centre": "Si2", "centre's_charge": 1.77, "centre's_neighbours": [{"atoms": "Si2–N6", "group": "NH₃, which leaves", "length_ang": 2.004, "bond_order": 0.42, "charge": -0.78, "hydrogen_bonds_accepted": 0}, {"atoms": "Si2–N1", "group": "NH₂", "length_ang": 1.76, "bond_order": 0.73, "charge": -1.0, "hydrogen_bonds_accepted": 1, "angle_from_the_leaving_atom": 89}, {"atoms": "Si2–N3", "group": "NH₂", "length_ang": 1.756, "bond_order": 0.74, "charge": -1.0, "hydrogen_bonds_accepted": 1, "angle_from_the_leaving_atom": 88}, {"atoms": "Si2–N4", "group": "NH(Si)", "length_ang": 1.742, "bond_order": 0.75, "charge": -1.18, "hydrogen_bonds_accepted": 0, "angle_from_the_leaving_atom": 90}, {"atoms": "Si2–F7", "group": "F", "length_ang": 1.727, "bond_order": 0.47, "charge": -0.65, "hydrogen_bonds_accepted": 0, "angle_from_the_leaving_atom": 179}]}, {"point": "saddle 2", "what": "Between the two ends of its descents, Si2–N6 breaks.", "unstable_mode_per_cm": "63i", "that_mode_mostly_changes": ["Si2–N6"], "free_energy_at_25_C_kJ_per_mol": {"ωB97M-V": -31.1, "PBE0-D3(BJ)": -26.5, "r²SCAN-D4": -32.6, "LC-ωPBE-D3(BJ)": -23.7, "CCSD(T)": -28.6, "ωB97M-V in C-PCM": -28.4}, "energy_without_thermal_terms_by_ωB97M-V_kJ_per_mol": -85.7, "centre": "Si2", "centre's_charge": 1.84, "centre's_neighbours": [{"atoms": "Si2–N6", "group": "NH₃, which leaves", "length_ang": 2.913, "bond_order": 0.08, "charge": -0.86, "hydrogen_bonds_accepted": 0}, {"atoms": "Si2–N1", "group": "NH₂", "length_ang": 1.722, "bond_order": 0.78, "charge": -1.02, "hydrogen_bonds_accepted": 1, "angle_from_the_leaving_atom": 80}, {"atoms": "Si2–N3", "group": "NH₂", "length_ang": 1.724, "bond_order": 0.78, "charge": -1.01, "hydrogen_bonds_accepted": 1, "angle_from_the_leaving_atom": 77}, {"atoms": "Si2–N4", "group": "NH(Si)", "length_ang": 1.713, "bond_order": 0.79, "charge": -1.19, "hydrogen_bonds_accepted": 0, "angle_from_the_leaving_atom": 79}, {"atoms": "Si2–F7", "group": "F", "length_ang": 1.646, "bond_order": 0.57, "charge": -0.6, "hydrogen_bonds_accepted": 0, "angle_from_the_leaving_atom": 176}]}, {"point": "the products' complex", "molecules": "Si₂H₁₀N₃OF + NH₃ + 2 H₂O", "free_energy_at_25_C_kJ_per_mol": {"ωB97M-V": -96.3, "PBE0-D3(BJ)": -93.0, "r²SCAN-D4": -102.2, "LC-ωPBE-D3(BJ)": -94.9, "CCSD(T)": -94.4, "ωB97M-V in C-PCM": -91.1}, "energy_without_thermal_terms_by_ωB97M-V_kJ_per_mol": -167.1, "centre": "Si2", "centre's_charge": 1.81, "centre's_neighbours": [{"atoms": "Si2–N6", "group": "NH₃, which leaves", "length_ang": 4.945, "bond_order": 0, "charge": -0.84, "hydrogen_bonds_accepted": 1}, {"atoms": "Si2–N1", "group": "NH₂", "length_ang": 1.751, "bond_order": 0.73, "charge": -1.01, "hydrogen_bonds_accepted": 1}, {"atoms": "Si2–N3", "group": "NH₃", "length_ang": 1.976, "bond_order": 0.43, "charge": -0.78, "hydrogen_bonds_accepted": 0}, {"atoms": "Si2–N4", "group": "NH(Si)", "length_ang": 1.735, "bond_order": 0.74, "charge": -1.19, "hydrogen_bonds_accepted": 0}, {"atoms": "Si2–F7", "group": "F", "length_ang": 1.729, "bond_order": 0.47, "charge": -0.64, "hydrogen_bonds_accepted": 0}, {"atoms": "Si2–O8", "group": "OH", "length_ang": 1.684, "bond_order": 0.7, "charge": -0.92, "hydrogen_bonds_accepted": 0}]}], "barrier": {"at_25_C_kJ_per_mol": {"ωB97M-V": 19.5, "PBE0-D3(BJ)": 23.8, "r²SCAN-D4": 22.4, "LC-ωPBE-D3(BJ)": 28.9, "CCSD(T)": 21.0, "ωB97M-V in C-PCM": 21.6}, "range_over_the_methods_kJ_per_mol": 9.4, "that_range_as_percent_of_ωB97M-V's_barrier": 48, "by_ωB97M-V_it_runs": "from intermediate 2, a side well that is reached more easily than that top, to saddle 2", "its_parts_by_ωB97M-V_kJ_per_mol": {"energy_in_a_vacuum": -10.9, "the_continuum": 42.4, "zero_point_energy": -8.4, "thermal_enthalpy": 2.0, "minus_T_times_entropy": -5.6}, "the_same_rise_by_the_structures'_B3LYP-D4_kJ_per_mol": 16.0}, "rates": [{"celsius": 25, "barrier_by_ωB97M-V_kJ_per_mol": 19.5, "log10_of_the_rate_per_second_with_1_mol_per_L_of_etchant": {"ωB97M-V": 9.4, "PBE0-D3(BJ)": 8.6, "r²SCAN-D4": 8.9, "LC-ωPBE-D3(BJ)": 7.7, "CCSD(T)": 9.1, "ωB97M-V in C-PCM": 9.0}}, {"celsius": 80, "barrier_by_ωB97M-V_kJ_per_mol": 18.6, "log10_of_the_rate_per_second_with_1_mol_per_L_of_etchant": {"ωB97M-V": 10.1, "PBE0-D3(BJ)": 9.4, "r²SCAN-D4": 9.7, "LC-ωPBE-D3(BJ)": 8.7, "CCSD(T)": 9.3, "ωB97M-V in C-PCM": 8.2}}], "another_path": {"mechanism": "associative: the centre takes a new group, and the bond breaks afterwards", "points": ["the reactants' complex", {"point": "saddle 3", "what": "Between the two ends of its descents, Si2–F7 forms.", "unstable_mode_per_cm": "140i", "that_mode_mostly_changes": ["Si2–F7"], "free_energy_at_25_C_kJ_per_mol": {"ωB97M-V": 11.3, "PBE0-D3(BJ)": 14.5, "r²SCAN-D4": 8.9, "LC-ωPBE-D3(BJ)": 10.2, "CCSD(T)": 17.5, "ωB97M-V in C-PCM": 24.4}, "energy_without_thermal_terms_by_ωB97M-V_kJ_per_mol": -50.3, "centre": "Si2", "centre's_charge": 1.75, "centre's_neighbours": [{"atoms": "Si2–N6", "group": "NH₂, which leaves", "length_ang": 1.72, "bond_order": 0.81, "charge": -1.01, "hydrogen_bonds_accepted": 1}, {"atoms": "Si2–N1", "group": "NH₂", "length_ang": 1.694, "bond_order": 0.88, "charge": -1.03, "hydrogen_bonds_accepted": 0, "angle_from_the_leaving_atom": 130}, {"atoms": "Si2–N3", "group": "NH₃", "length_ang": 1.863, "bond_order": 0.52, "charge": -0.77, "hydrogen_bonds_accepted": 0, "angle_from_the_leaving_atom": 107}, {"atoms": "Si2–N4", "group": "NH(Si)", "length_ang": 1.733, "bond_order": 0.76, "charge": -1.2, "hydrogen_bonds_accepted": 0, "angle_from_the_leaving_atom": 102}, {"atoms": "Si2–F7", "group": "F", "length_ang": 2.365, "bond_order": 0.15, "charge": -0.69, "hydrogen_bonds_accepted": 2, "angle_from_the_leaving_atom": 79}]}, {"point": "intermediate 2", "what": "an adduct", "molecules": "Si₂H₁₁N₄F + 3 H₂O", "free_energy_at_25_C_kJ_per_mol": {"ωB97M-V": -50.5, "PBE0-D3(BJ)": -50.2, "r²SCAN-D4": -55.1, "LC-ωPBE-D3(BJ)": -52.5, "CCSD(T)": -49.6, "ωB97M-V in C-PCM": -42.3}, "energy_without_thermal_terms_by_ωB97M-V_kJ_per_mol": -117.1, "note": "It's the same molecule as intermediate 1, but for its conformer and any protons away from the centre, with a like group named as the one that leaves. So no saddle need be crossed between them.", "centre": "Si2", "centre's_charge": 1.77, "centre's_neighbours": [{"atoms": "Si2–N6", "group": "NH₂, which leaves", "length_ang": 1.753, "bond_order": 0.74, "charge": -1.0, "hydrogen_bonds_accepted": 1}, {"atoms": "Si2–N1", "group": "NH₃", "length_ang": 2.004, "bond_order": 0.42, "charge": -0.78, "hydrogen_bonds_accepted": 0, "angle_from_the_leaving_atom": 89}, {"atoms": "Si2–N3", "group": "NH₂", "length_ang": 1.757, "bond_order": 0.72, "charge": -1.0, "hydrogen_bonds_accepted": 1, "angle_from_the_leaving_atom": 119}, {"atoms": "Si2–N4", "group": "NH(Si)", "length_ang": 1.74, "bond_order": 0.75, "charge": -1.18, "hydrogen_bonds_accepted": 0, "angle_from_the_leaving_atom": 122}, {"atoms": "Si2–F7", "group": "F", "length_ang": 1.727, "bond_order": 0.47, "charge": -0.64, "hydrogen_bonds_accepted": 0, "angle_from_the_leaving_atom": 92}]}, "intermediate 1", "saddle 2", "the products' complex"], "barrier_at_25_C_kJ_per_mol": {"ωB97M-V": 19.5, "PBE0-D3(BJ)": 23.8, "r²SCAN-D4": 22.4, "LC-ωPBE-D3(BJ)": 28.9, "CCSD(T)": 21.0, "ωB97M-V in C-PCM": 24.4}}, "net_reaction": {"about": "That bond's reaction with the neutral reagent, between separate molecules in the continuum with no explicit water, each at 1 mol/L but for water, which is pure. Against eight measured equilibria, ωB97M-V's net reactions are 28 kJ/mol (109%) too favourable for the four in which HF replaces a borate's OH, and 6 (47%) off on average for the rest. Against the NBS tables (Wagman et al., J. Phys. Chem. Ref. Data 11, Suppl. 2, 1982), ωB97M-V in SMD hydrates a lone HF 14 kJ/mol (43%) too weakly, and a water 4 kJ/mol (16%) too strongly, which by itself makes the side with HF too high.", "smiles": "F + N[Si](N)(N)N[SiH3] >> N + N[Si](N)(F)N[SiH3]", "free_energy_at_25_C_kJ_per_mol": {"ωB97M-V": -93.9, "PBE0-D3(BJ)": -90.0, "r²SCAN-D4": -98.1, "LC-ωPBE-D3(BJ)": -90.7, "CCSD(T)": -92.8, "ωB97M-V in C-PCM": -95.0}, "energy_without_thermal_terms_by_ωB97M-V_kJ_per_mol": -90.2}, "other_saddles_or_held_points": {"about": "These are the structures' own B3LYP-D4 energies, with no thermal terms, above the reactants' complex. None is on the paths above.", "list": [{"between": ["an adduct", "an adduct"], "is_a_saddle": true, "energy_kJ_per_mol": -21.5, "changing_bonds_ang": ["O–H 1.17", "O–H 1.26"]}, {"between": ["an adduct", "an adduct"], "is_a_saddle": true, "energy_kJ_per_mol": -18.6, "changing_bonds_ang": ["N–H 1.33", "O–H 1.19"]}, {"between": ["the products' complex", "an adduct"], "is_a_saddle": true, "energy_kJ_per_mol": -8.8, "changing_bonds_ang": ["Si–N 2.78"]}, {"between": ["an adduct", "an adduct"], "is_a_saddle": true, "energy_kJ_per_mol": 5.5, "changing_bonds_ang": ["Si–F 2.28"]}, {"between": ["an adduct", "an adduct"], "is_a_saddle": true, "energy_kJ_per_mol": 11.4, "changing_bonds_ang": ["N–H 1.40", "F–H 1.16", "O–H 1.13", "O–H 1.19"]}, {"between": ["an adduct", "an adduct"], "is_a_saddle": true, "energy_kJ_per_mol": 35.6, "changing_bonds_ang": ["F–H 1.32", "O–H 1.17", "O–H 1.08", "O–H 1.25"]}, {"between": ["the reactants' complex", "an adduct"], "is_a_saddle": true, "energy_kJ_per_mol": 37.5, "changing_bonds_ang": ["Si–O 2.60"]}]}, "starts_in_the_search": 8960, "series": ["Si–NH₂, with NH₂ or NHSiH₃ on the centre, in which what changes is the number of NHSiH₃ groups on the centre", "Si(NHSiH₃)(NH₂)₂–NH₂ with each etchant"], "structures_ang": {"the separate cluster": ["N -0.501 1.489 0.628", "Si 0.413 0.029 0.599", "N 2.025 0.571 0.354", "N 0.536 -1.035 1.945", "N -0.399 -0.903 -0.616", "Si -1.293 -0.331 -1.976", "H -0.137 2.301 1.121", "H -1.515 1.454 0.710", "H 2.795 -0.093 0.399", "H 2.219 1.297 -0.332", "H -0.263 -1.604 2.216", "H 1.068 -0.753 2.766", "H -0.229 -1.908 -0.598", "H -1.598 -1.494 -2.849", "H -0.539 0.672 -2.774", "H -2.581 0.309 -1.592"], "the reactants' complex": ["N 0.258 1.357 -0.797", "Si -0.720 0.621 0.402", "N -0.503 1.476 1.840", "N -2.398 0.391 0.181", "Si -3.706 1.420 0.682", "N -0.038 -1.071 0.405", "F 2.527 -1.222 1.014", "O 3.010 -2.225 -1.316", "O 2.964 1.304 0.370", "O 0.430 -2.120 -2.207", "H 0.070 2.337 -1.013", "H 3.345 -3.127 -1.205", "H -1.070 1.311 2.668", "H 0.381 1.926 2.066", "H -2.678 -0.393 -0.411", "H -3.882 1.408 2.158", "H -4.943 0.912 0.042", "H -3.478 2.829 0.273", "H -0.028 -1.491 -0.554", "H 0.979 -1.113 0.725", "H -0.574 -1.707 1.006", "H 2.874 -1.874 -0.387", "H 0.424 0.849 -1.666", "H 2.097 1.455 -0.066", "H 2.891 0.358 0.656", "H 1.394 -2.182 -1.981", "H 0.373 -1.431 -2.886"], "saddle 1": ["N -1.985 1.516 1.584", "Si -0.780 0.793 0.589", "N -1.679 -0.426 -0.221", "N 0.061 2.121 -0.073", "Si 1.507 2.225 -1.023", "N 0.340 -0.047 1.830", "F 0.904 -0.251 -0.676", "O 0.363 -1.015 -3.141", "O 1.431 -2.752 -0.045", "O -1.001 -2.767 1.359", "H -1.741 2.284 2.207", "H -2.706 0.937 2.008", "H -2.677 -0.245 -0.325", "H -1.300 -0.826 -1.075", "H -0.381 3.020 0.124", "H 2.720 1.677 -0.369", "H 1.403 1.713 -2.410", "H 1.738 3.696 -1.153", "H -0.010 -0.993 2.053", "H 1.292 -0.165 1.469", "H 1.269 -1.817 -0.336", "H 0.583 -0.681 -2.235", "H 0.356 -0.222 -3.696", "H -1.416 -2.053 0.822", "H 1.470 -3.269 -0.863", "H -0.154 -2.929 0.885", "H 0.393 0.475 2.712"], "intermediate 1": ["N -0.421 -1.476 0.156", "Si -0.530 0.141 -0.529", "N 0.939 1.097 -0.647", "N -2.072 0.808 -0.989", "Si -2.801 0.705 -2.548", "N -0.763 0.862 1.327", "F -0.294 -0.499 -2.115", "O 1.568 0.196 3.031", "O 3.065 -0.075 0.757", "O 2.093 -2.648 0.437", "H -0.824 -1.634 1.079", "H -0.772 -2.203 -0.467", "H 0.960 1.991 -0.158", "H 1.273 1.244 -1.598", "H -2.616 1.317 -0.295", "H -4.102 1.424 -2.472", "H -2.000 1.344 -3.626", "H -3.087 -0.688 -2.984", "H 0.034 0.637 1.951", "H -1.604 0.493 1.781", "H -0.859 1.882 1.337", "H 1.894 0.939 3.560", "H 2.199 0.125 2.269", "H 2.341 0.343 0.209", "H 2.903 -1.038 0.632", "H 1.197 -2.214 0.315", "H 2.281 -3.076 -0.412"], "saddle 2": ["N -0.220 -1.185 0.435", "Si -0.350 0.022 -0.786", "N 0.956 1.140 -0.659", "N -1.933 0.529 -1.199", "Si -2.795 0.346 -2.691", "N -1.065 1.581 1.569", "F 0.045 -0.760 -2.179", "O 1.423 -0.010 2.923", "O 3.085 -0.177 0.702", "O 2.087 -2.739 0.010", "H 0.127 -0.866 1.343", "H -1.055 -1.753 0.586", "H 0.793 1.949 -0.062", "H 1.338 1.458 -1.551", "H -2.421 1.039 -0.465", "H -4.109 1.015 -2.530", "H -2.078 0.964 -3.837", "H -3.025 -1.081 -3.040", "H -1.181 2.597 1.581", "H -0.304 1.360 2.215", "H -1.914 1.189 1.982", "H 1.793 -0.511 3.664", "H 2.097 -0.085 2.204", "H 2.398 0.317 0.181", "H 2.922 -1.113 0.450", "H 1.208 -2.273 0.083", "H 2.179 -2.954 -0.930"], "the products' complex": ["N -2.146 0.254 1.057", "Si -0.568 0.965 1.327", "N -0.691 1.852 -0.434", "N 0.860 0.130 0.803", "Si 1.750 -1.046 1.696", "N 2.123 -0.666 -2.488", "F -0.452 0.219 2.882", "O -0.445 2.515 1.974", "O -0.641 -0.268 -2.470", "O -1.670 -2.013 -0.512", "H -2.630 -0.075 1.890", "H -1.877 -1.242 0.091", "H -0.739 1.171 -1.217", "H -1.508 2.465 -0.507", "H 1.172 0.255 -0.157", "H 2.391 -0.503 2.923", "H 0.943 -2.226 2.107", "H 2.835 -1.537 0.804", "H 2.402 -1.464 -1.911", "H -2.812 0.744 0.461", "H 0.125 2.446 -0.607", "H -0.357 2.521 2.938", "H -1.001 -0.947 -1.858", "H 0.347 -0.420 -2.471", "H 2.452 -0.864 -3.436", "H -2.530 -2.402 -0.730", "H 2.665 0.135 -2.154"], "saddle 3": ["N -1.983 0.693 1.222", "Si -0.670 0.608 0.154", "N 0.891 1.021 1.085", "N -0.850 2.016 -0.841", "Si -0.081 2.418 -2.335", "N -0.259 -0.588 -1.010", "F -0.218 -1.248 1.547", "O -2.069 -3.051 1.161", "O 2.658 -0.540 -0.794", "O 2.168 -2.265 1.347", "H -2.161 -0.025 1.915", "H -2.805 1.243 0.988", "H 0.932 0.516 1.976", "H 0.971 2.026 1.274", "H -1.367 2.787 -0.418", "H -0.471 3.803 -2.696", "H -0.492 1.503 -3.435", "H 1.403 2.343 -2.250", "H -0.233 -1.557 -0.702", "H -0.722 -0.522 -1.916", "H 1.231 -1.934 1.442", "H -2.676 -2.653 0.519", "H -1.371 -2.358 1.306", "H 1.726 0.737 0.543", "H 1.735 -0.550 -1.134", "H 2.626 -1.217 -0.078", "H 2.086 -3.205 1.130"], "intermediate 2": ["N 0.939 -1.347 0.383", "Si -0.379 -0.202 -0.599", "N -1.235 0.023 0.919", "N 0.906 0.901 -1.000", "Si 0.736 2.405 -1.824", "N -0.775 -1.585 -1.602", "F -1.522 0.795 -1.426", "O 0.046 2.061 2.293", "O -2.699 -3.070 -0.180", "O 2.270 0.439 2.337", "H 0.504 -2.171 0.810", "H 1.412 -0.824 1.142", "H -2.209 0.308 0.824", "H -1.182 -0.713 1.622", "H 1.847 0.705 -0.667", "H -0.155 3.373 -1.128", "H 0.236 2.273 -3.218", "H 2.090 3.020 -1.892", "H -0.054 -2.284 -1.776", "H 1.679 -1.700 -0.231", "H -0.461 1.375 1.762", "H 0.170 2.807 1.687", "H 1.520 1.082 2.386", "H -2.021 -2.554 -0.700", "H -2.827 -3.885 -0.686", "H 2.400 0.134 3.248", "H -1.236 -1.366 -2.484"]}, "run_times": ["search by a learned potential (OrbMol-v2) plus a model of solvation (27 atoms): 807 s on 32 vCPUs (AMD EPYC).", "convergence of saddles, with the descents to their ends, by B3LYP-D4 in C-PCM water, in PySCF, 10 runs (27 atoms): 268 to 653 s each on 8 vCPUs (AMD EPYC, Intel Xeon).", "relaxation of the lowest candidates by B3LYP-D4 in C-PCM water, in PySCF, 4 runs (27 atoms): 310 to 374 s each on 8 vCPUs (AMD EPYC, Intel Xeon).", "vibrations by B3LYP-D4 in C-PCM water, in PySCF, 9 runs (14 to 27 atoms): 147 to 916 s each on 16 vCPUs (AMD EPYC, Intel Xeon).", "def2-TZVPD single points in PySCF, in four functionals in SMD water, and in ωB97M-V also in C-PCM and a vacuum, 18 runs (2 to 27 atoms): 11 to 1,089 s each on 4 vCPUs (AMD EPYC, Intel Xeon).", "search by a learned potential (OrbMol-v2) plus a model of solvation, 4 runs (11 to 16 atoms): 125 to 238 s each on 16 vCPUs (AMD EPYC).", "relaxation of the lowest candidates by B3LYP-D4 in C-PCM water, in PySCF, 9 runs (2 to 16 atoms): 12 to 183 s each on 4 vCPUs (AMD EPYC, Intel Xeon).", "vibrations by B3LYP-D4 in C-PCM water, in PySCF, 4 runs (2 to 11 atoms): 7 to 113 s each on 4 vCPUs (AMD EPYC, Intel Xeon).", "search by a learned potential (OrbMol-v2) plus a model of solvation, 2 runs (2 to 4 atoms): 11 to 14 s each on 4 vCPUs (AMD EPYC)."]}